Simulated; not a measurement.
{"formula": "Cu2Zn3(SO4)2(OH)6·4H2O", "space_group": "P-1", "property": "a calculation that gave no result", "of": {"calculation": "Bader's analysis"}, "method": {"name": "Bader's analysis, for the crystal as relaxed in r²SCAN+U (U = 3 eV on Cu)", "program": "dft"}, "notes": ["The remaining notes are on the crystal's structure and ground state.", "In our tests on ten oxides and oxychlorides of divalent Cu, the gap in r²SCAN with a U missed measured ones by 0.4 eV on average, and was from 1.0 too narrow to 0.4 too wide.", "r²SCAN+U can choose the wrong magnetic order, or give one to a crystal that really has none."], "structure": {"cell": {"a": 5.387, "b": 6.343, "c": 10.491, "alpha": 94.89, "beta": 89.27, "gamma": 90.38}, "sites": [["Cu", "1a", 0, 0, 0], ["Cu", "1c", 0, 0.5, 0], ["Zn", "1b", 0, 0, 0.5], ["Zn", "2i", 0.4892, 0.7499, 0.0048], ["H", "2i", 0.107, 0.7877, 0.1803], ["H", "2i", 0.1852, 0.3335, 0.6371], ["H", "2i", 0.2169, 0.647, 0.4341], ["H", "2i", 0.3239, 0.499, 0.8215], ["H", "2i", 0.3073, 0.9895, 0.8186], ["H", "2i", 0.3462, 0.7293, 0.5652], ["H", "2i", 0.4158, 0.1987, 0.5864], ["S", "2i", 0.2293, 0.2976, 0.2801], ["O", "2i", 0.0683, 0.4725, 0.3334], ["O", "2i", 0.1361, 0.7658, 0.0892], ["O", "2i", 0.1481, 0.0953, 0.3281], ["O", "2i", 0.2077, 0.2756, 0.1376], ["O", "2i", 0.2439, 0.1894, 0.6183], ["O", "2i", 0.283, 0.7745, 0.4837], ["O", "2i", 0.32, 0.4846, 0.9125], ["O", "2i", 0.3214, 0.9966, 0.9105], ["O", "2i", 0.4904, 0.3464, 0.3134]], "relaxed_in": "r²SCAN+U (U = 3 eV on Cu)", "starting_structure": "a measured one from the Crystallography Open Database"}, "ground_state": {"method": "r²SCAN+U", "program": "dft", "energy_above_hull_meV_per_atom": 0, "magnetic_order": "ferrimagnetic"}, "notes_on_the_results": {"notes": ["The DFT code has no result, since this run didn't finish.", "The remaining notes are on the crystal's structure and ground state.", "Its opposed Cu moments are equal, as in an antiferromagnet, and it counts as ferrimagnetic only because no symmetry relates their sites."]}, "run_times": {"this_calculation": ["r²SCAN+U single point with Bader charges, stopped by an error, 2 runs (39 atoms, 120 k-points, spin-polarised): 3.6 to 4.3 min each on 16 vCPUs (AMD EPYC).", "r²SCAN+U single point with Bader charges, stopped by an error (39 atoms, 120 k-points, spin-polarised): 4.3 min on 32 vCPUs (AMD EPYC).", "Together these used 4.4 vCPU-hours."]}}